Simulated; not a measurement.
{"formula": "Bi2Fe2O7", "space_group": "Fd-3m", "property": "band gap", "method": {"name": "HSE06, without phonons or spin–orbit coupling", "program": "dft", "known_error": "In our tests HSE06 and r²SCAN disagreed on which magnets are half-metals, as on Co₂MnSi and Co₂FeSi, and we have no test of one spin's gap against measurement."}, "notes": ["HSE06 exaggerates a metal's splitting of the spins, and can make a half-metal of one that really has no such gap, or no moments.", "The calculation keeps the crystal's symmetry, so it could miss a gap that needs orbitals or charges to order, or atoms to pair.", "The remaining notes are on the crystal's structure and ground state.", "r²SCAN+U can choose the wrong magnetic order, or give one to a crystal that really has none."], "caution": "The crystal's structure or ground state is in some doubt; see the notes after the results.", "structure": {"origin_choice": 2, "cell": {"a": 10.253}, "sites": [["Bi", "16c", 0, 0, 0], ["Fe", "16d", 0.5, 0.5, 0.5], ["O", "8a", 0.125, 0.125, 0.125], ["O", "48f", 0.4251, 0.125, 0.125]], "relaxed_in": "r²SCAN+U (U = 2.5 eV on Fe)", "starting_structure": "a guess, made by putting other elements into another crystal's structure, and relaxing or resizing it with learned potentials"}, "values": {"band_gap_eV": 0.0, "gap_of_one_spin_eV": 2.44, "sizes_of_the_largest_moments_within_atomic_spheres_μB": {"Fe": 3.65}}, "ground_state": {"method": "r²SCAN+U", "program": "dft", "energy_above_hull_meV_per_atom": 138, "band_gap_eV": 0.0, "band_gap_with_spin_orbit_eV": 0.0, "magnetic_order": "ferromagnetic", "kind_of_order_is_decided_in_this_method": false}, "notes_on_the_results": {"notes": ["It is a half-metal in HSE06: the minority spin has a gap of 2.44 eV, with the Fermi level about 0.6 eV above the gap's lower edge.", "HSE06's result is from a start with the d or f orbitals filled another way.", "From the usual start a spin shrank or turned over, and the run ended 93 meV per atom higher, with no atom moved.", "In r²SCAN+U it is a half-metal too.", "The remaining notes are on the crystal's structure and ground state.", "The magnetic order is undecided, since the lowest states are too close to rank with confidence.", "The Fe ions lie on a symmetry axis and, by a rough count from the net moment, may have their d level partly filled. Uniform strains that split it led to no clearly lower state, but no run started from a Jahn–Teller distortion that alternates from ion to ion. So r²SCAN+U could have missed a gap that needs such a distortion, or an order of the orbitals or charges.", "The crystal comes out as a metal with its U, which suits insulators: a U favours moments, and an order of charges or orbitals that would open a gap can be missed."]}, "run_times": {"this_property": ["HSE06 single point with band energies (22 atoms, 4×4×4 k-mesh, bands at 4 k-points, spin-polarised): 4.0 min on 16 vCPUs (AMD EPYC).", "HSE06 single point with band energies (22 atoms, 4×4×4 k-mesh, bands at 4 k-points, spin-polarised): 2.6 min on 32 vCPUs (AMD EPYC).", "PBEsol+U single point, 6 runs (22 atoms, 2×2×2 k-mesh, spin-polarised): 7 to 12 s each on 4 vCPUs (AMD EPYC), summing to 56 s.", "PBEsol+U search for the lowest filling of the orbitals (22 atoms, 2×2×2 k-mesh, spin-polarised, light settings): 5 s on 4 vCPUs (AMD EPYC).", "Together these used 2.5 vCPU-hours."]}}